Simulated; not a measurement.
{"formula": "Li4BaAg2", "space_group": "P4_2/mnm", "property": "optical response and colour of a metal", "method": {"name": "r²SCAN", "program": "dft", "known_error": "In our tests on 21 metals, its reflectance near 633 nm missed the measured one by 4 percentage points in the median, but by 19 to 28 in copper, TiN and AuAl₂, and in an earlier test by 38 in VN."}, "notes": ["The spectrum is that of independent particles, without local fields or spin–orbit coupling. The free electrons' damping isn't calculated, but taken as 0.1 eV. The transitions between bands are smeared by 0.1 eV, and their lifetimes, which would smooth peaks and dips, are left out.", "A reflectance is a flat surface's at normal incidence, and the colour is that of its mirror reflection in daylight. They and ε are means over polarisations. The film is free-standing and has that mean ε, and the sunlight is AM1.5G. The sphere is far smaller than the wavelength, and a value for a range is a mean over photon energy. The dip is the lowest clear local minimum from 390 to 750 nm, and its place is only rough.", "r²SCAN puts the filled d bands of Ag too high, so any transitions from them begin too low, in a true metal by some tenths of an eV.", "The lowest plasmon is taken as the first energy at which ε₁ rises through zero with an ε₂ under 2, or under 5 if that zero is sharp. The strongest peak of energy loss can lie far higher."], "values": {"unscreened_plasma_energy_of_free_electrons_eV": 3.7, "least_unscreened_plasma_energy_over_polarisations_eV": 3.61, "polarisation_of_plasmon_and_onset": "none, as they are those of the mean ε", "lowest_plasmon_eV": 4.8, "interband_onset_eV": null, "width_of_clear_window_above_plasmon_eV": 0.0, "reflectance_percent": {"450 nm": 55, "550 nm": 74, "633 nm": 79, "650 nm": 79}, "permittivity_at_633_nm": {"ε1": -11, "ε2": 5.3}, "dip_in_reflectance": {"wavelength_nm": 410, "reflectance_percent": 45}, "interband_ε2": {"0.5 eV": 82, "0.75 eV": 52, "1 eV": 29, "1.25 eV": 17, "1.5 eV": 12, "2 eV": 4.8, "3 eV": 3.6, "5 eV": 2.4}, "plasmonic_quality_−ε1/ε2_at_633_nm": 2.1, "colour_CIELAB": {"L*": 89, "a*": -2, "b*": 16, "C*": 16}, "sunlight_absorbed_by_an_opaque_piece_percent": 27, "daylight_through_a_10_nm_film_percent": 59, "width_of_hyperbolic_range_eV": 0.0, "absorption_of_a_small_sphere_in_water_um2_per_um3": {"400 to 700 nm": 54, "700 to 1350 nm": 4.7}, "mean_interband_ε2_from_800_to_2500_nm": 35}, "structure": {"cell": {"a": 8.468, "c": 4.575}, "sites": [["Li", "8i", 0.1486, 0.5932, 0], ["Ba", "2a", 0, 0, 0], ["Ag", "4f", 0.2791, 0.2791, 0]], "relaxed_in": "r²SCAN", "starting_structure": "a calculated one from the Alexandria database"}, "ground_state": {"method": "r²SCAN", "program": "dft", "energy_above_hull_meV_per_atom": 8, "magnetic_order": "none"}, "notes_on_the_results": {"notes": ["The free electrons' plasma energy is 3.70 eV (3.6 across c and 3.9 along c). With the transitions between bands, the lowest plasmon lies at 4.80 eV, where the mean ε₁ rises through zero and ε₂, with the free electrons' part, is 1.9. By axis, the lowest plasmons are: 7.65 eV across c and 4.68 eV along c.", "Up to 8 eV, the mean ε₂ of the transitions between bands has local peaks of 4.2 at 3.2 eV and 2.4 at 5.2 eV. It is already over 1 at 0.3 eV, the lowest energy that is looked at, so no onset is given. It is over 1 at the plasmon, so no clear window, in which it would stay under 1, opens there.", "At 633 nm, depending on the polarisation, it reflects 78% across c and 82% along c, a contrast of 4 points.", "Between 0.5 and 5 eV, a small sphere of it in water absorbs with its most prominent peak at 3.72 eV, where its cross-section for each volume is 123 μm² per μm³ and ε is −2.5 + 2.6i for the polarisation that absorbs most. The sphere's plasmon needs ε₁ near −3.5 and a small ε₂.", "From 4.69 eV to 5.24 eV, ε₁ is negative for one polarisation and positive for another, and that is the widest of several such stretches. But to count as hyperbolic it has to be larger in size than ε₂ in both, and no such range is 0.05 eV wide. Within that stretch it comes nearest at 4.75 eV, where ε is −0.33 + 2.0i across c and 0.28 + 1.5i along c."]}, "run_times": {"this_property": ["r²SCAN single point with independent-particle optics (14 atoms, 180 k-points, 45-point k-mesh for the optics, 164 bands, k·p interpolation between the k-points): 39 s on 4 vCPUs (AMD EPYC)."]}}